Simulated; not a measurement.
{"formula": "HfGeVO6", "space_group": "P4_2nm", "property": "relaxed structure and formation energy", "method": {"name": "r²SCAN+U (U = 1 eV on V)", "program": "dft", "known_error": "On oxides and halides with a U in our tests, it missed measured formation enthalpies by 0.03 eV per atom and volumes by 1% on average. Its competing phases and elements may have used any of our builds. Put on one zero, their energies agreed within 0.13 meV per atom in nine of ten, but about one magnetic run in fifty ended in another state."}, "notes": ["A learned potential took the relaxation's first steps, and DFT finished it. No distortion of lower symmetry was looked for, except any that an order of spins or orbitals brings, so the crystal may be unstable against one.", "The values with spin–orbit coupling rest on a further run, with no atom moved and the spins started along c. All the others leave it out.", "The hull is built from a list of measured and predicted phases of these elements, in the same method. Most of those were relaxed by a learned potential and then loosely by DFT, which in a few left the potential's cell as it was.", "The energies of the metals with a U, and of O₂, F₂ and Cl₂, each have a shift that is fitted to measured formation enthalpies.", "A label such as O1 counts that element's sites, in the structure's order.", "Our list of phases has no other structure of this formula, so none was compared.", "In our tests on six oxides and oxyhalides of Ti or V with one d electron, the gap in r²SCAN with a U was 0.1 to 0.7 eV too narrow in three, but about 0.8 too wide in the three whose measured gaps are only 0.1 to 0.2 eV.", "r²SCAN+U can choose the wrong magnetic order, or give one to a crystal that really has none.", "A U can give moments to a compound with one d electron that really has none, as it does the metal SrVO₃, and VO₂, whose ions really pair."], "caution": "Some of these results are doubtful; see the notes after them.", "structure": {"cell": {"a": 4.573, "c": 9.066}, "sites": [["Hf", "2a", 0, 0, 0], ["Ge", "2a", 0, 0, 0.3372], ["V", "2a", 0, 0, 0.6683], ["O", "4c", 0.1827, 0.1827, 0.501], ["O", "4c", 0.2044, 0.2044, 0.1824], ["O", "4c", 0.2083, 0.2083, 0.8316]], "relaxed_in": "r²SCAN+U (U = 1 eV on V)", "before_relaxation": {"source": "a calculated one from the Alexandria database", "space_group": "P4_2nm", "cell": {"a": 4.631, "c": 9.167}, "sites": [["Hf", "2a", 0, 0, 0], ["Ge", "2a", 0, 0, 0.337], ["V", "2a", 0, 0, 0.6686], ["O", "4c", 0.1841, 0.1841, 0.5003], ["O", "4c", 0.202, 0.202, 0.1805], ["O", "4c", 0.2064, 0.2064, 0.8324]]}}, "values": {"formation_energy_eV_per_atom": -2.697, "energy_above_hull_meV_per_atom": 75, "band_gap_eV": 1.65, "gap_is_direct": false, "least_direct_gap_eV": 1.68, "density_g_per_cm3": 6.97, "volume_Å3_per_atom": 10.53, "magnetic_order": "antiferromagnetic", "kind_of_order_is_decided_in_this_method": true, "net_moment_μB_per_formula_unit": 0.0, "formation_energy_with_spin_orbit_eV_per_atom": -2.696, "band_gap_with_spin_orbit_eV": 1.64, "dimensions_of_bonding": 3, "is_polar": true, "nearest_neighbours_Å": {"Ge–O": 1.89, "V–O": 1.92, "Hf–O": 2.04}, "neighbours": {"Hf": "6 O (2 at 2.04, 2 at 2.05 and 2 at 2.12 Å) [HfO₆ octahedron, angles 77 to 100°]", "Ge": "6 O (2 at 1.89, 2 at 1.90 and 2 at 1.93 Å) [GeO₆ octahedron, angles 77 to 98°]", "V": "6 O (4 at 1.92 and 2 at 2.00 Å) [VO₆ octahedron, angles 76 to 100°]", "O1": "1 Ge at 1.90 Å, 1 V at 1.92 Å and 1 Hf at 2.05 Å", "O2": "1 V at 1.92 Å, 1 Ge at 1.93 Å and 1 Hf at 2.12 Å", "O3": "1 Ge at 1.89 Å, 1 V at 2.00 Å and 1 Hf at 2.04 Å"}, "shortest_distances_of_other_pairs_Å": {"Ge–V": 3.0, "Hf–V": 3.01, "Hf–Ge": 3.06}, "lowest_mixture_of_other_formulas": [{"formula": "HfGeO4", "space_group": "I4_1/a", "share_of_atoms": 0.667, "formation_energy_eV_per_atom": -2.927, "structure_is_from": "the Materials Project"}, {"formula": "VO2", "space_group": "P2_1/c", "share_of_atoms": 0.333, "formation_energy_eV_per_atom": -2.465, "structure_is_from": "our own calculations"}], "energy_above_that_mixture_meV_per_atom": 75}, "notes_on_the_results": {"notes": ["Through its 6 O, Hf shares edges with 1 Ge and 1 V, and corners with 4 Ge and 4 V. Through its 6 O, Ge shares edges with 1 Hf and 1 V, and corners with 4 Hf and 4 V. Through its 6 O, V shares edges with 1 Hf and 1 Ge, and corners with 4 Hf and 4 Ge.", "The formation energy is relative to hcp Hf, diamond Ge, V's fitted energy and O₂'s fitted energy.", "Occupations of the d shells' natural orbitals, out of 1 for each spin, with U = 1 eV on V: V, majority 0.97, 0.35, 0.30, 0.23, 0.22 and minority 0.30, 0.29, 0.18, 0.17, 0.08.", "The electrons with a U may settle in several states, and this is the lowest that a search found in this cell.", "The band gap is indirect, from R to M. The least direct gap lies at R."]}, "run_times": {"relaxation_and_ground_state": ["The learned potential PET-OMat, first guess at the structure, which DFT may not use (18 atoms): 7 s on 4 vCPUs (Intel Xeon).", "r²SCAN+U single point, 11 runs: from 11 s (18 atoms, 75 k-points, light settings) to 50 s (18 atoms, 192 k-points, spin-polarised) on 4 vCPUs, summing to 5.2 min.", "r²SCAN+U single point, 4 runs (spin-polarised): from 17 s to 22 s (both of those: 36 atoms, 32 k-points, light settings) on 16 vCPUs (AMD EPYC), summing to 77 s.", "r²SCAN+U search for the lowest filling of the orbitals, 2 runs (18 atoms, 18 k-points, spin-polarised, light settings): 19 s to 2.2 min each on 4 vCPUs.", "r²SCAN+U relaxation (18 atoms, 75 k-points, spin-polarised, 7 steps): 15 s on 16 vCPUs (AMD EPYC).", "r²SCAN+U single point with band energies, 2 runs (18 atoms, 192 k-points, spin-polarised): 29 s (bands at 52 k-points) and 34 s (bands at 87 k-points) on 16 vCPUs (AMD EPYC).", "r²SCAN+U single point with band energies (18 atoms, 36 k-points, bands at 14 k-points, spin-polarised): 45 s on 4 vCPUs (Intel Xeon).", "r²SCAN+U+SOC single point with band energies (18 atoms, 36 k-points, bands at 14 k-points): 16 s on 16 vCPUs (AMD EPYC).", "Together these used 80 vCPU-minutes."]}}